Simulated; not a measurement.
{"formula": "Ba6SnNb4O18", "space_group": "R-3m", "property": "point defect", "of": {"defect": "interstitial H"}, "method": {"name": "HSE06 supercell at one k-point, with the atoms held where r²SCAN left them after a search in PBEsol, and corrected for its size", "program": "VASP 6.6.1, with our DFT code for the band gap and the permittivities, and pydefect 0.10.1 for the correction"}, "notes": ["Charges from +1 to −1 were calculated, in a supercell of 87 atoms whose images lie 10.1 Å apart. There, at one mean-value k-point, away from Γ, VASP relaxed eleven defect structures with PBEsol, and then, with r²SCAN, the best at each charge that the defect held. A relaxation stops, often at its first step in the second functional, once it is predicted to gain under 4 meV more in the first or 8 meV in the second, and that gain is counted. One that runs out of steps may have up to 50 meV left. The size correction (after Kumagai and Oba) uses a static permittivity of 20 to 37 by axis.", "Only its likeliest places were calculated, so a lower one may have been missed. Only the nearest neighbours are listed, so longer bonds may be left out.", "The remaining notes are on the crystal's structure and ground state.", "In a wide-gap oxide of Ti, V, Nb, Ta, Mo or W, the gap in r²SCAN is typically 0 to 15% below the measured edge of absorption, by our tests."], "caution": "Some of these results are doubtful; see the notes after them.", "values": {"host_band_gap_eV": 4.76, "stable_charges": [1, 0, -1], "transition_levels": [{"charges": "+1/0", "above_valence_band_eV": 4.05, "below_conduction_band_eV": 0.72}, {"charges": "0/-1", "above_valence_band_eV": 4.58, "below_conduction_band_eV": 0.18}]}, "structure": {"cell": {"a": 5.816, "c": 42.607}, "sites": [["Ba", "6c", 0, 0, 0.086], ["Ba", "6c", 0, 0, 0.1864], ["Ba", "6c", 0, 0, 0.3614], ["Sn", "3a", 0, 0, 0], ["Nb", "6c", 0, 0, 0.2762], ["Nb", "6c", 0, 0, 0.4492], ["O", "18h", 0.1635, 0.8365, 0.6944], ["O", "18h", 0.1636, 0.8364, 0.2521], ["O", "18h", 0.1634, 0.8366, 0.5313]], "relaxed_in": "r²SCAN", "starting_structure": "a calculated one from the Materials Cloud three-dimensional crystals database, as copied in the data set Massive Atomic Diversity"}, "ground_state": {"method": "r²SCAN", "program": "our DFT code", "energy_above_hull_meV_per_atom": 0, "magnetic_order": "none"}, "notes_on_the_results": {"notes": ["VASP then ran HSE06 on three of the defect's structures and on the perfect cell, with the atoms held. Those are the states that were stable in r²SCAN or might become so, and the hybrid hasn't tested any other charge. The valence-band top is the perfect cell's highest level, moved by r²SCAN's step from its k-point to the true top, and the gap of 4.8 eV is HSE06's by our DFT code. These values leave out spin–orbit coupling, which narrows the ground state's gap by 0.02 eV.", "As the Fermi level rises through the gap, the defect's charge goes from +1 to 0, then −1. (+1/0) lies 4.05 eV above the valence-band top and 0.72 eV below the conduction-band bottom. (0/−1) lies 4.58 eV above the valence-band top and 0.18 eV below the conduction-band bottom.", "Counting from the valence-band top, the study from r²SCAN's energies, in the same gap, has (+1/0) at 3.98 eV; (0/−1) unsettled at 4.61 eV. That study's energy at a charge of 0 isn't plain r²SCAN's, whose self-interaction tends to spread a carrier. The trapped electron's energy is taken from its orbital, as calculated in the same structure without that carrier.", "At a charge of +1, it has 1 O at 1.01 Å. At a charge of 0, with one unpaired electron and 64% of the atoms' spin on two Nb, it has 1 O at 0.98 Å. At a charge of −1, it has 1 Nb at 1.71 Å, 2 O at 2.04 Å and 2 Ba at 2.44 to 2.54 Å.", "With self-interaction taken out, the study in r²SCAN traps an electron 0.78 eV from the conduction-band bottom, at a charge of 0. Methods can differ by half an eV or more on such a carrier, even on one structure.", "In the study in r²SCAN, the last electron at a charge of −1 is bound hardly more deeply, if at all, than one that traps itself in the perfect crystal, which gains 0.57 eV with its self-interaction avoided. So it may belong or pass to the host, and that charge may not be stable. In such a compound of Nb, HSE06's gap may be too wide as well as too narrow, and the levels' depths err with it."], "on_the_method": {"known_error": "This sort of defect wasn't checked systematically, but donors' levels deeper than 0.1 eV were 0.3 eV from measured ones on average, and anion vacancies' 0.5 eV."}}, "run_times": {"this_property": ["Our DFT code, r²SCAN single point (29 atoms, 32 k-points): 14 s on 4 vCPUs (AMD EPYC).", "Our DFT code, HSE06 single point with band energies (29 atoms, 16 k-points, bands at 5 k-points): 3.0 min on 16 vCPUs (AMD EPYC).", "Our DFT code, r²SCAN single point with band energies (29 atoms, 50 k-points, bands at 4 k-points): 18 s on 4 vCPUs (AMD EPYC).", "Our DFT code, r²SCAN DFPT Γ-point phonons, permittivity and Born charges with their ground state (29 atoms, 32 k-points, further k-points of its own for the field's response): 1.8 min on 16 vCPUs (AMD EPYC).", "pydefect, finite-size charge corrections, 18 runs: 2 to 4 s each on 4 vCPUs, summing to 51 s.", "Its runs, timed or not, include those on the perfect crystal, and the semilocal search for the defect's structures."]}}